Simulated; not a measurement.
{"formula": "ZnGa2O4", "space_group": "Fd-3m", "property": "relaxed structure and ground state", "method": {"name": "PBE", "program": "VASP 6.6.1", "in_general": "The crystal is relaxed with density functional theory in VASP, a plane-wave PAW code, using PBE, a GGA functional, with spin. DFT starts from a learned potential's guess (PET-MAD or PET-OMat) where that lies near the starting structure, and from the starting structure too where the guess goes far. A few collinear magnetic orders are tried wherever a moment survives, and the relaxation keeps the starting symmetry unless such an order lowers it. All this is at 0 K, for perfectly ordered crystals, without zero-point energy, spin–orbit coupling, a Hubbard U or long-range dispersion forces. VASP gives the energies, forces and stresses, and our own optimiser moves the atoms and the cell, with the stress corrected for the finite cutoff."}, "values": {"volume_Å3_per_atom": 10.79, "density_g_per_cm3": 5.91, "formation_energy_eV_per_atom": -1.746, "band_gap_eV": 2.31, "least_direct_gap_eV": 2.49, "magnetic_order": "none"}, "structure": {"origin_choice": 2, "cell": {"a": 8.455}, "sites": [["Zn", "8a", 0.125, 0.125, 0.125], ["Ga", "16d", 0.5, 0.5, 0.5], ["O", "32e", 0.2616, 0.2616, 0.2616]], "relaxed_in": "PBE", "starting_structure": "a calculated one from the Materials Project", "before_relaxation": {"space_group": "Fd-3m", "origin_choice": 2, "cell": {"a": 8.342}, "sites": [["Zn", "8a", 0.125, 0.125, 0.125], ["Ga", "16d", 0.5, 0.5, 0.5], ["O", "32e", 0.2615, 0.2615, 0.2615]]}}, "notes_on_the_results": {"notes": ["Relaxed ZnGa₂O₄: space group Fd-3m, 14 atoms in the primitive cell, 10.79 Å³ per atom, 5.91 g/cm³", "Neighbours: Zn has 4 O at 2.00 Å [ZnO₄ tetrahedron]. Ga has 6 O at 2.02 Å [GaO₆ octahedron, angles 84 to 96°]. O has 1 Zn at 2.00 Å and 3 Ga at 2.02 Å. The shortest Ga–Ga distance is 2.99 Å, Zn–Ga 3.51 Å and Zn–Zn 3.66 Å.", "Formation energy: −1.746 eV per atom, from hcp Zn (space group P6_3/mmc), α-Ga (space group Cmce) and O₂ molecules.", "Magnetism: no moments survive from a start with parallel spins.", "Band gap (PBE): 2.31 eV, indirect, from a point near k = (0.56, 0.56, 0) to Γ. The least direct gap is 2.49 eV, at Γ. Here k is in the reciprocal axes of the conventional cell."]}, "run_times": {"this_calculation": ["VASP, PBE single point, 2 runs (14 atoms): 24 s (3×3×3 k-mesh, spin-polarised, light settings) and 25 s (5×5×5 k-mesh) on 16 vCPUs.", "The learned potential PET-OMat, finite-difference Hessian to precondition DFT's relaxation (14 atoms): 9 s on 4 vCPUs (AMD EPYC).", "VASP, PBE relaxation (14 atoms, 3×3×3 k-mesh, 3 steps): 30 s on 16 vCPUs (AMD EPYC).", "VASP, PBE single point with band energies (14 atoms, 4×4×4 k-mesh, bands at 42 k-points): 84 s on 16 vCPUs (AMD EPYC).", "Together these used 44 vCPU-minutes."]}}